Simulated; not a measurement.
{"formula": "Ag3BeF5", "space_group": "I4/mcm", "property": "Bader charges", "method": {"name": "r²SCAN, with Bader's analysis of the density", "program": "our DFT code", "known_error": "In our tests on over 100 crystals, our DFT code's and VASP's mean charges of an element differed by 0.01 e in the median, and by about 0.3 e at most, in perchlorates, where our DFT code's match a calculation with all the electrons."}, "notes": ["Sites are numbered by element in the order of the structure's list, and are given only where an element's atoms differ by 0.05 e or more.", "A Bader charge is not an oxidation state: in a salt it's usually smaller, and in an alloy it also counts how the atoms share the space.", "Our own script averages the atoms' charges, and gives any maximum of the density on a bond between two like atoms of a non-metal or metalloid to those atoms.", "The remaining notes are on the crystal's structure and ground state.", "r²SCAN puts Cu's and Ag's filled d levels too high, so such a compound's gap is typically 1 to 2 eV too narrow, and can close."], "values": {"mean_charges_e": {"Ag": 0.79, "Be": 1.78, "F": -0.83}, "charges_of_unlike_sites_e": {"F1": -0.75, "F2": -0.85}, "mean_basin_volumes_Å3": {"Ag": 17.1, "Be": 1.3, "F": 11.9}}, "structure": {"cell": {"a": 6.375, "c": 11.058}, "sites": [["Ag", "4a", 0, 0, 0.25], ["Ag", "8h", 0.1643, 0.6643, 0], ["Be", "4b", 0, 0.5, 0.25], ["F", "4c", 0, 0, 0], ["F", "16l", 0.1377, 0.6377, 0.3338]], "relaxed_in": "r²SCAN", "starting_structure": "a calculated one from the Alexandria database"}, "ground_state": {"method": "r²SCAN", "program": "our DFT code", "energy_above_hull_meV_per_atom": 2, "magnetic_order": "none"}, "run_times": {"this_property": ["Our DFT code, r²SCAN single point with Bader charges (18 atoms, 200 k-points): 23 s on 4 vCPUs (Intel Xeon)."]}}